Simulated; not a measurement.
{"formula": "AlAs", "space_group": "P6_3mc", "property": "point defect", "of": {"defect": "Eu on Al's site"}, "method": {"name": "HSE06 supercell at one k-point, with the atoms held where r²SCAN left them after a search in PBEsol, and corrected for its size", "program": "VASP 6.6.1, with our DFT code for the band gap and the permittivities, and pydefect 0.10.1 for the correction", "known_error": "Levels of a 4f shell weren't checked against measurement, but in r²SCAN Eu's lay 1.1 and 2.9 eV nearer the valence band, in two crystals, than an empirical model of spectra puts them."}, "notes": ["Charges from +2 to −2 were calculated, in a supercell of 48 atoms whose images lie 10.4 Å apart. There, at one mean-value k-point, away from Γ, VASP relaxed 19 defect structures with PBEsol, and then, with r²SCAN, the best at each charge that the defect held. A relaxation stops, often at its first step in the second functional, once it is predicted to gain under 4 meV more in the first or 8 meV in the second, and that gain is counted. One that runs out of steps may have up to 50 meV left. The size correction (after Kumagai and Oba) uses a static permittivity of 10.0 to 10.7 by axis.", "Each charge's spin was set by Hund's rule. An electron that might trap itself beside it wasn't sought.", "The remaining notes are on the crystal's structure and ground state.", "The gap in r²SCAN is typically 20 to 30% too narrow, by our tests."], "caution": "Some of these results are doubtful; see the notes after them.", "structure": {"cell": {"a": 4.007, "c": 6.586}, "sites": [["Al", "2b", "1/3", "2/3", 0], ["As", "2b", "1/3", "2/3", 0.3744]], "relaxed_in": "r²SCAN", "starting_structure": "a calculated one from the Alexandria database"}, "values": {"stable_charges": null, "transition_levels": null}, "ground_state": {"method": "r²SCAN", "program": "our DFT code", "energy_above_hull_meV_per_atom": 6, "magnetic_order": "none"}, "notes_on_the_results": {"notes": ["VASP then ran HSE06 on three of the defect's structures and on the perfect cell, with the atoms held. Those are the states that were stable in r²SCAN or might become so, with any other spin that lay lowest in PBEsol but that neither of the two could hold, and the hybrid hasn't tested any other charge. The valence-band top is the perfect cell's highest level, moved by r²SCAN's step from its k-point to the true top, and the gap of 2.4 eV is HSE06's by our DFT code.", "Its levels in HSE06 aren't settled, since not every run finished soundly.", "Counting from the valence-band top, the study from r²SCAN's energies, in the same gap, has (0/−1) at 0.96 eV.", "These further numbers aren't settled. By HSE06's own states, at +1 and −1, (+1/−1) lies 0.37 eV above the valence-band top. The energy of so spread a hole depends on the cell. At its one k-point, the perfect crystal's highest filled level lies 0.26 eV below the valence-band top, and the hole gains up to 0.12 eV by exchange with itself.", "The remaining notes are on the crystal's structure and ground state.", "The crystal lies 6 meV per atom above another structure of this formula, a measured one (COD 1540257) in space group F-43m."]}, "run_times": {"this_property": ["Our DFT code, r²SCAN single point (4 atoms, 144 k-points): 5 s on 4 vCPUs (Intel Xeon).", "Our DFT code, HSE06 single point with band energies (4 atoms, 144 k-points, bands at 1 k-point): 11 s on 16 vCPUs (Intel Xeon).", "Our DFT code, r²SCAN single point with band energies (4 atoms, 245 k-points, bands at 4 k-points): 6 s on 4 vCPUs (Intel Xeon).", "Our DFT code, r²SCAN DFPT Γ-point phonons, permittivity and Born charges with their ground state (4 atoms, 196 k-points, 600-point k-mesh for the density and further k-points of its own for the field's response): 38 s on 4 vCPUs (AMD EPYC).", "pydefect, finite-size charge corrections, 22 runs: 2 to 4 s each on 4 vCPUs, summing to 71 s.", "Its runs, timed or not, include those on the perfect crystal, and the semilocal search for the defect's structures."]}}